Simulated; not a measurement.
{"kind": "a ferroelectric domain wall in a random alloy", "material": "Al₀.₇₅₀Sc₀.₁₂₅B₀.₁₂₅N", "phase": "wurtzite (P6₃mc), whose non-polar parent has flat hexagonal layers. That phase is assumed, and needn't be the stable one, nor switch in practice", "condition": "on its own relaxed lattice", "wall": "180° wall on (11-20), the armchair inversion boundary", "method": "Plane-wave PAW DFT at 0 K, with no applied field and no zero-point energy, in the DFT code, whose builds are named with the runs below. The main method is r²SCAN+rVV10, on whose forces the structures were relaxed. The periodic cell has 240 sites and two walls, and is 23 Å long. It holds one random arrangement (number 1), with the guests spread evenly over the planes, and its lattice is the single domain's, relaxed in the host's shape. The wall's energy is the mean of four walls, from two cells in which the domains have changed places, so that the alloy's local preference for either domain cancels. One wall was then put at four places, 1.6 Å apart, which climbing elastic bands join, with the wall held flat, so that all the rows of atoms in one plane reverse together. A wall that moves row by row meets lower barriers. The learned potential PET-MAD proposed starts and steps. It relaxed 6 shaken copies of each single domain, 11 of each place of the wall and several starting paths for each band, and DFT tried the lowest. A copy of a single domain in which a row had reversed wasn't counted, though in a rich alloy one can be lower. The values in r²SCAN, PBEsol, LDA and HSE06 are single points on the main method's structures, stretched as each one's lattice of the pure host is, which tend to agree better than separate relaxations would. In a rich alloy the pure host's stretch leaves the other methods under stress. The DFT code's energies are on a shifted 2×2×1 k-mesh, at a cutoff of 540 eV (510 in HSE06). Its search for lower electronic states was on for each of those points, which were closed shells, without spin.", "numerical_checks": "One arrangement in a small cell is only a sample. Along one series of AlScN the wall's energy strayed from a smooth trend by up to about 20%. Barriers hold only for the cell that is named, since in AlN eight lone defects' effects on one changed by 100% of their mean size, on average, in a cell of twice the area.", "series": ["The 180° wall on (11-20), the armchair inversion boundary, in AlN alloyed with Sc and B in the ratio 1:1, in arrangement 1, changing the share of its Al that is replaced", "The 180° wall on (11-20), the armchair inversion boundary, in AlN with about 25% of its Al replaced, in arrangement 1, changing the guests"], "lab_check": "No measured barrier or binding energy was found, nor any directly measured wall energy, so those are unchecked. The main method met five of six marks on walls' structure and gap, which were set beforehand. At GaN's (10-10) wall one domain's Ga layers lie 7.5 pm along c from the other's N layers, against a measured 8 ± 1 (7% less), and the wall expands by 4.7 pm, against 0 ± 4, which is the miss (1.7% of the planes' spacing; Labat et al., doi:10.1021/acsnano.5b03857). That plane is lower than (11-20), as is seen. The gap there is unchanged within 0.4%, where luminescence suggests a fall of 0.55% (arXiv:1607.04036). That met its mark only barely, so small changes of a gap shouldn't be trusted. In GaN with 31% Sc, the steps between facing columns are 2% larger for the metals, and 15% smaller for N, than those imaged in a film that its authors modelled at that share (arXiv:2312.08645).", "wall_energy_mJ_per_m2": {"r²SCAN+rVV10": 199, "r²SCAN": 182, "PBEsol": 204, "LDA": 222, "HSE06": 188}, "mean_barrier_of_the_three_steps_in_both_directions_mJ_per_m2": {"r²SCAN+rVV10": 170, "r²SCAN": 171, "PBEsol": 159, "LDA": 165, "HSE06": 172}, "agreement": "The methods agree on the sign of the wall's energy, and span 18% of the largest value. The methods agree on the sign of the mean barrier to one step of the wall, and span 8% of the largest value.", "frame": "The wall lies in the xy plane, with the domain A above it and B below, and a step moves it upwards, so that B grows. From the non-polar parent, A's cations are shifted against its anions towards +x, and B's towards −x, and at a 90° wall both towards +z as well. A row is a line of atoms along x.", "steps": [{"band": 1, "cations_in_the_rows_that_reverse": {"Al": 6, "Sc": 1, "B": 1}, "barrier_upwards_and_downwards_eV": {"r²SCAN+rVV10": [0.877, 1.084], "r²SCAN": [0.899, 1.091], "PBEsol": [0.784, 1.003], "LDA": [0.798, 1.037], "HSE06": [0.893, 1.085]}}, {"band": 2, "cations_in_the_rows_that_reverse": {"Al": 7, "B": 2, "Sc": 1}, "barrier_upwards_and_downwards_eV": {"r²SCAN+rVV10": [1.059, 0.957], "r²SCAN": [1.077, 0.955], "PBEsol": [0.921, 0.87], "LDA": [0.912, 0.886], "HSE06": [1.031, 0.933]}}, {"band": 3, "cations_in_the_rows_that_reverse": {"Al": 6, "Sc": 1, "B": 1}, "barrier_upwards_and_downwards_eV": {"r²SCAN+rVV10": [1.636, 1.067], "r²SCAN": [1.618, 1.097], "PBEsol": [1.673, 1.033], "LDA": [1.756, 1.048], "HSE06": [1.694, 1.133]}}], "in_r²SCAN+rVV10": {"lattice_Å": {"a": 3.115, "c": 4.867}, "shift_between_the_domains_as_a_share_of_the_pure_host's": 0.946, "wall's_area_in_the_cell_Å2": 105.0, "pure_host's_wall_energy_mJ_per_m2": 299, "bonds_and_charges": {"about": "An ion's neighbours are the counter-ions within 1.27 times the mean of its three shortest bonds.", "in_a_single_domain": {"Al": {"ions_by_number_of_neighbours": {"4": 88, "5": 2}, "shortest_mean_longest_bond_Å": [1.824, 1.894, 2.286], "least_and_most_Bader_charge": [2.48, 2.51]}, "N": {"least_and_most_Bader_charge": [-2.51, -2.11]}, "Sc": {"ions_by_number_of_neighbours": {"4": 13, "5": 2}, "shortest_mean_longest_bond_Å": [1.996, 2.084, 2.603], "least_and_most_Bader_charge": [1.86, 1.93]}, "B": {"ions_by_number_of_neighbours": {"3": 4, "4": 11}, "shortest_mean_longest_bond_Å": [1.466, 1.622, 1.822], "least_and_most_Bader_charge": [2.17, 2.28]}}, "within_2.9_Å_of_the_walls": {"Al": {"ions_by_number_of_neighbours": {"4": 47, "5": 1}, "shortest_mean_longest_bond_Å": [1.813, 1.889, 2.192], "least_and_most_Bader_charge": [2.48, 2.52]}, "N": {"least_and_most_Bader_charge": [-2.51, -2.08]}, "Sc": {"ions_by_number_of_neighbours": {"4": 6, "5": 2}, "shortest_mean_longest_bond_Å": [1.947, 2.093, 2.489], "least_and_most_Bader_charge": [1.85, 1.9]}, "B": {"ions_by_number_of_neighbours": {"3": 4, "4": 4}, "shortest_mean_longest_bond_Å": [1.459, 1.58, 1.75], "least_and_most_Bader_charge": [2.2, 2.29]}}}}, "gap_on_the_k-mesh,_which_misses_Γ,_in_a_single_domain_and_with_the_walls_eV": {"r²SCAN+rVV10": [3.2, 2.96], "HSE06": [4.08, 3.84]}, "structure_in_r²SCAN+rVV10": {"about": "The atoms within 2.9 Å of the plane where the domains were joined, in Å.", "cell": [[9.733, 0.0, 0.0], [0.0, 10.791, 0.0], [-0.002, 2.967, 23.459]], "atoms": ["Al -0.242 4.393 -2.354", "Al 2.138 6.154 -2.228", "N 0.269 6.219 -2.316", "N 2.586 4.348 -2.365", "Al -0.255 9.710 -2.285", "Al 2.144 0.833 -2.241", "N 0.259 0.738 -2.288", "N 2.868 9.936 -2.172", "Sc 4.640 4.584 -2.388", "Al 7.106 6.337 -2.374", "N 5.263 6.618 -2.402", "N 7.572 4.500 -2.333", "B 4.313 10.008 -1.859", "Al 6.971 0.559 -2.345", "N 5.101 0.347 -2.360", "N 7.558 9.531 -2.203", "Al -0.354 1.730 -0.826", "Al 2.174 3.476 -0.769", "N 0.215 3.476 -0.793", "N 2.790 1.728 -0.735", "Al -0.176 7.176 -0.759", "Al 2.442 8.877 -0.680", "N 0.467 8.898 -0.793", "N 2.730 7.021 -0.709", "Sc 4.890 1.897 -0.842", "Al 7.008 3.672 -0.768", "N 5.115 3.889 -0.493", "N 7.376 1.804 -0.940", "Al 4.643 7.213 -0.755", "B 7.337 8.818 -0.860", "N 4.623 9.070 -0.769", "N 7.580 7.332 -0.778", "Al 0.481 9.866 0.803", "Al 2.961 0.849 0.907", "N -0.198 0.825 0.808", "N 2.391 9.878 0.923", "Al 0.346 4.435 0.826", "Al 2.928 6.119 0.892", "N -0.201 6.196 0.818", "N 2.220 4.432 0.820", "Al 5.237 9.754 0.795", "Sc 7.423 0.792 0.831", "N 4.984 0.848 1.130", "N 7.090 9.576 0.394", "B 5.369 4.579 0.906", "Al 7.642 6.228 0.885", "N 4.877 6.192 0.859", "N 7.028 4.506 0.883", "Al 0.392 7.068 2.365", "Al 2.914 8.902 2.417", "N -0.096 8.851 2.242", "N 2.323 7.092 2.408", "Al 0.422 1.801 2.306", "Al 2.961 3.590 2.298", "N -0.264 3.541 2.336", "N 2.312 1.813 2.325", "Al 5.325 7.028 2.488", "Sc 7.605 8.826 2.325", "N 4.875 8.873 2.430", "N 7.184 6.861 2.609", "B 5.473 1.407 2.477", "Al 7.580 3.612 2.414", "N 4.784 3.932 2.201", "N 6.897 1.845 2.560"]}, "run_times": ["r²SCAN+rVV10 relaxation of the unit cell, with starts or steps proposed by the learned potential PET-MAD, and its Berry phases (4 atoms): 26 s on 8 vCPUs (AMD EPYC).", "r²SCAN+rVV10 relaxations and elastic bands of a clean wall in the DFT code, with starts or steps proposed by the learned potential PET-MAD (60 atoms): 322 s on 8 vCPUs (AMD EPYC).", "r²SCAN+rVV10 single points, with a search for lower electronic states (60 atoms): 61 s on 8 vCPUs (AMD EPYC).", "r²SCAN+rVV10 relaxations of the alloy's two single domains, in the DFT code, with starts or steps proposed by the learned potential PET-MAD (240 atoms): 804 s on 16 vCPUs (AMD EPYC 9755).", "r²SCAN+rVV10 relaxations of the alloy with the wall at one place, in the DFT code, with starts or steps proposed by the learned potential PET-MAD, 5 runs (240 atoms): 396 to 641 s each on 16 vCPUs (AMD EPYC, Intel Xeon).", "r²SCAN+rVV10 elastic bands of one step of the wall, in the DFT code, with starts or steps proposed by the learned potential PET-MAD, 3 runs (240 atoms): 2,498 to 6,646 s each on 16 vCPUs (AMD EPYC, Intel Xeon).", "r²SCAN+rVV10 elastic band in the DFT code, repeated with more images, with starts or steps proposed by the learned potential PET-MAD (240 atoms): 3,214 s on 16 vCPUs (Intel Xeon).", "r²SCAN+rVV10 single points, with a search for lower electronic states (240 atoms): 1,239 s on 16 vCPUs (Intel Xeon).", "r²SCAN relaxation of the unit cell, with starts or steps proposed by the learned potential PET-MAD, and its Berry phases (4 atoms): 22 s on 8 vCPUs (AMD EPYC).", "r²SCAN single points, with a search for lower electronic states (240 atoms): 2,291 s on 16 vCPUs (Intel Xeon).", "PBEsol relaxation of the unit cell, with starts or steps proposed by the learned potential PET-MAD, and its Berry phases (4 atoms): 20 s on 8 vCPUs (AMD EPYC).", "PBEsol single points, with a search for lower electronic states (240 atoms): 442 s on 16 vCPUs (Intel Xeon).", "LDA relaxation of the unit cell, with starts or steps proposed by the learned potential PET-MAD, and its Berry phases (4 atoms): 17 s on 8 vCPUs (AMD EPYC).", "LDA single points, with a search for lower electronic states (240 atoms): 434 s on 16 vCPUs (Intel Xeon).", "HSE06 relaxation of the unit cell, with starts or steps proposed by the learned potential PET-MAD (4 atoms): 19 s on 8 vCPUs (AMD EPYC).", "HSE06 single points, with a search for lower electronic states (240 atoms): 7,482 s on 16 vCPUs (AMD EPYC)."]}